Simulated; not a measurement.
{"formula": "SrLaPS", "space_group": "R3m", "property": "piezoelectric response", "method": {"name": "r²SCAN+rVV10, from the Berry phases and stresses of strained cells, the Born charges and the vibrations at Γ, at 0 K, with the response to a field in r²SCAN", "program": "dft", "known_error": "In our tests of r²SCAN on three crystals like wurtzite, d₃₃ was 2 to 20% from the measured one, and a soft crystal's coefficients, or those whose electrons' and atoms' parts largely cancel, can be much further off."}, "notes": ["The coefficients are the independent ones of one domain, in Voigt's notation, with x along a and y in the plane of a and b. e is for a held strain, and d for a free crystal. Both change sign in the inverted crystal.", "The remaining notes are on the crystal's structure and ground state.", "The gap in r²SCAN+rVV10 is typically 20 to 30% too narrow, by our tests."], "structure": {"cell": {"a": 4.286, "c": 20.951}, "sites": [["Sr", "3a", 0, 0, 0], ["La", "3a", 0, 0, 0.4956], ["P", "3a", 0, 0, 0.7546], ["S", "3a", 0, 0, 0.2467]], "relaxed_in": "r²SCAN+rVV10", "starting_structure": "a calculated one from the Alexandria database"}, "values": {"largest_longitudinal_e_C_per_m2": 0.28, "largest_longitudinal_d_pC_per_N": 2.4, "largest_shear_d_pC_per_N": 4.9, "size_of_hydrostatic_d_pC_per_N": 0.1, "largest_longitudinal_g_mV_m_per_N": 14.1, "largest_thickness_coupling_k2_percent": 0.3, "largest_shear_thickness_coupling_k2_percent": 0.7, "largest_clamped_film_e31f_C_per_m2": 0.22, "largest_harvesting_figure_GPa": 0.31, "e_C_per_m2": {"e15": -0.22, "e22": 0.16, "e31": -0.01, "e33": 0.0}, "d_pC_per_N": {"d15": -4.1, "d22": 1.3, "d31": -0.1, "d33": 0.1}, "elastic_constants_GPa": {"C11": 116, "C12": 33.8, "C13": 40.7, "C33": 98.0, "C44": 46.9, "C14": 12.0}}, "ground_state": {"method": "r²SCAN+rVV10", "program": "dft", "energy_above_hull_meV_per_atom": 67, "magnetic_order": "none"}, "notes_on_the_results": {"notes": ["The longitudinal e is largest in size along (x, y, z) = (0.00, −0.90, 0.44), at −0.28 C/m². Of that, +0.14 comes from the electrons with the atoms held, and −0.42 from the atoms' shifts, to which the vibration at 214 cm⁻¹ (86% P, by kinetic energy) gives −0.29.", "A plate's most nearly longitudinal thickness vibration has a coupling k² of up to 0.3%, with the plate's normal along (x, y, z) = (0.00, −0.92, 0.40). Along it, the static permittivity with the cell held is 19.7, and the stiffness against stretching is 135 GPa. A shear thickness vibration's k² is up to 0.7%, with the normal along a. Its motion is along (x, y, z) = (0.00, 0.62, 0.79), with an e of 0.27 C/m² in size and a stiffness at zero field of 56.3 GPa. The static permittivity along that normal is 20.6.", "In a film that its substrate holds in the plane, the transverse coefficient e₃₁,f, which is the charge on its faces for a stretch in the plane, is up to 0.22 C/m² in size, with the film's normal along (x, y, z) = (0.00, 0.69, 0.72). With that normal, e₃₁,f is +0.22 C/m² for a stretch along (x, y, z) = (0.00, 0.72, −0.69), against −0.07 for one across that. Of the +0.22, −0.09 comes from the electrons with the atoms held, and +0.31 from the atoms' shifts, to which the vibration at 214 cm⁻¹ (86% P, by kinetic energy) gives +0.25. The harvesting figure e₃₁,f²/ε is up to 0.31 GPa, with the normal along (x, y, z) = (0.00, 0.68, 0.73), where the film's relative permittivity is 17.7.", "In size, the largest longitudinal d is 2.4 pC/N, along (x, y, z) = (0.00, −0.89, 0.45). The largest voltage coefficient g of a plate with electrodes on its faces, which is d over the free crystal's permittivity, both along its normal, is 14.1 mV m/N, along (x, y, z) = (0.00, −0.87, 0.50). The largest shear coefficient of any cut is 4.9 pC/N in size, with the field along a, and the shear in a plane that contains the field. The hydrostatic coefficient, which is the polarisation that an equal pressure on all sides gives, is 0.1 pC/N in size. For a field along the polar axis, in whichever sense gives the larger result, the least of the three principal strain coefficients is −0.1 pC/N. That is no further from zero than its error of 0.8 pC/N, so its sign isn't settled."]}, "run_times": {"this_property": ["r²SCAN+rVV10 finite-difference Γ-point phonons with their ground state (4 atoms, 196 k-points): 9 s on 16 vCPUs (AMD EPYC).", "r²SCAN DFPT permittivity and Born charges with their ground state (4 atoms, 196 k-points, further k-points of its own for the field's response): 53 s on 4 vCPUs (Intel Xeon).", "r²SCAN+rVV10 single point with Berry-phase polarisation, 5 runs (4 atoms, 8×8×8 k-mesh): 11 to 19 s each on 4 vCPUs (Intel Xeon), summing to 84 s.", "Together these used 12 vCPU-minutes."]}}